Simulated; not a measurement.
{"formula": "Y4RhGa3", "space_group": "Pmm2", "property": "magnetic ground state among collinear orders", "method": {"name": "r²SCAN", "program": "dft", "known_error": "On metals with no moment on V to Ni or in an f shell in our tests, it told rightly whether a magnet has a net moment or is an antiferromagnet in 4 of 7, gave moments to 7 of 18 that have no magnetic order, and made weak magnets' moments several times too large. Its competing phases and elements may have used any of our builds. Put on one zero, their energies agreed within 0.13 meV per atom in nine of ten, but about one magnetic run in fifty ended in another state."}, "notes": ["The moments are spins alone, and a site's is that within a sphere whose radius is about 0.4 of its atom's shortest bond.", "A label such as Y1 counts that element's sites, in the structure's order.", "The polarisation is averaged over about 0.1 eV."], "caution": "Some of these results are doubtful; see the notes after them.", "values": {"magnetic_order": "ferromagnetic", "kind_of_order_is_decided_in_this_method": false, "net_moment_μB_per_formula_unit": 0.77, "magnetisation_T": 0.048, "site_moments_μB": {"Y1": 0.05, "Y2": 0.09, "Y3": 0.08, "Y4": 0.04}, "spin_polarisation_at_fermi_level_percent": 11, "list_of_orders": [{"order": "parallel spins", "energy_meV_per_magnetic_atom": 0}, {"order": "no moments", "energy_meV_per_magnetic_atom": 2.6}]}, "structure": {"cell": {"a": 4.134, "b": 4.195, "c": 10.704}, "sites": [["Y", "1a", 0, 0, 0], ["Y", "1b", 0, 0.5, 0.4831], ["Y", "1c", 0.5, 0, 0.7064], ["Y", "1d", 0.5, 0.5, 0.2109], ["Rh", "1a", 0, 0, 0.2744], ["Ga", "1b", 0, 0.5, 0.7744], ["Ga", "1c", 0.5, 0, 0.4195], ["Ga", "1d", 0.5, 0.5, 0.922]], "relaxed_in": "r²SCAN", "starting_structure": "a calculated one from the Alexandria database"}, "ground_state": {"method": "r²SCAN", "program": "dft", "energy_above_hull_meV_per_atom": 39}, "notes_on_the_results": {"notes": ["By their coarse meshes of k-points, the list's energies can be several meV off.", "The magnetic order is undecided, since the lowest states are too close to rank with confidence. One of them has no moments, and the values are for another. DFT often gives a metal weak moments that the real one lacks, so this one's may not be real.", "This is the lowest state found from seven collinear starts. The list's distances and energies, per magnetic atom, are from rougher runs with fewer k-points, on the structure relaxed from parallel spins. With the full k-points, and relaxed only where that promised a gain, the best other state lies 2.6 meV per magnetic atom higher. Most of the moment lies outside the spheres of the atoms that count as magnetic, so these energies aren't couplings between those atoms' spins. The atoms that count as magnetic here are 3/4 of the Y."]}}